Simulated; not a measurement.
{"formula": "Sc3CoPd2", "space_group": "P4/mmm", "property": "magnetic moments under pressure", "method": {"name": "r²SCAN, from cells of slightly less and more volume with the shape and atoms relaxed, at 0 K", "program": "dft", "known_error": "In our tests of r²SCAN on three strongly magnetic metals, the net moment's fall with pressure was within 12% of the measured one in two of them, but three times too small in YFe₂, and in 29 crystals whose d ln m/d ln V was 1 or more, another meta-GGA found no magnetic order in half, and typically differed by a factor of two in the rest."}, "notes": ["The remaining notes are on the crystal's structure and ground state.", "r²SCAN puts the magnetic metals Cr, Fe and Co too low in energy beside many of their compounds, so one that has been made can seem unstable, most of all where that element is among its competing phases.", "r²SCAN can give a metal moments that are too large, or that the real one lacks, and can choose the wrong order."], "caution": "The crystal's structure or ground state is in some doubt; see the notes after the results.", "values": {"log_moment_slope_with_log_volume": 1.33, "hydrostatic_bulk_modulus_GPa": 113}, "structure": {"cell": {"a": 3.233, "c": 9.834}, "sites": [["Sc", "1a", 0, 0, 0], ["Sc", "2g", 0, 0, 0.3446], ["Co", "1d", 0.5, 0.5, 0.5], ["Pd", "2h", 0.5, 0.5, 0.1675]], "relaxed_in": "r²SCAN", "starting_structure": "a calculated one from the Alexandria database"}, "ground_state": {"method": "r²SCAN", "program": "dft", "energy_above_hull_meV_per_atom": 6, "magnetic_order": "antiferromagnetic"}, "notes_on_the_results": {"notes": ["With 2% less and more volume (steps of 0.02 in ln V), and the shape and atoms relaxed, in the same magnetic order, the pressure changes by +2.36 and −2.17 GPa, which is a bulk modulus of 113 GPa. Each 1% of volume changes a by 0.35% and c by 0.30%.", "The integral of the spin density's size, which is 0.40 μB per atom, changes by −2.73% when squeezed and by +2.60% when stretched, so d ln m/d ln V is 1.33.", "The remaining notes are on the crystal's structure and ground state.", "Against the structure on which the magnetic orders were first compared, the lowest one's relaxation strains the crystal by up to 2.3%."]}, "run_times": {"this_property": ["r²SCAN relaxation in a fixed cell, 5 runs (12 atoms, 484 k-points, spin-polarised): from 18 s (1 step) to 44 s (3 steps) on 16 vCPUs (AMD EPYC), summing to 2.4 min."]}}